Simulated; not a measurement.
{"formula": "Ca6TeSe5", "space_group": "C2/m", "property": "electric field gradients and quadrupole couplings", "method": {"name": "r²SCAN+rVV10", "program": "dft", "known_error": "In our tests on 74 crystals, 83 quadrupole couplings of various elements lay typically 10% from the measured ones, and within 25% four times in five, though small ones can be far off."}, "notes": ["The gradients are for atoms at rest. Vzz is the tensor's principal value of largest size. A coupling is the size of eQVzz/h, for the isotope's tabulated quadrupole moment Q (Stone, IAEA, INDC(NDS)-0833, 2021). A site's number counts its element's sites in the structure's order.", "Spin–orbit coupling is left out, which can move the gradients at and beside Te. In our tests it moved some heavy elements' by next to nothing, and Bi's in Bi₂Se₃ by over half.", "The remaining notes are on the crystal's structure and ground state.", "The gap in r²SCAN+rVV10 is typically 20 to 30% too narrow, by our tests.", "With spin–orbit coupling a gap in r²SCAN+rVV10 is usually too narrow, so it needn't be nearer the real one than the gap without."], "values": {"sites": {"Ca1": {"Vzz_1e21_V_per_m2": -0.59, "asymmetry": 0.16, "Vzz_axis": "along its bonds to Se and Te", "isotope": "43Ca", "quadrupole_coupling_size_MHz": 0.581, "highest_NQR_line_MHz": 0.124}, "Ca2": {"Vzz_1e21_V_per_m2": -0.59, "asymmetry": 0.07, "Vzz_axis": "along its bonds to Se and Te", "isotope": "43Ca", "quadrupole_coupling_size_MHz": 0.586, "highest_NQR_line_MHz": 0.126}, "Te": {"Vzz_1e21_V_per_m2": -0.32, "asymmetry": 0.12}, "Se1": {"Vzz_1e21_V_per_m2": 2.28, "asymmetry": 0.3}, "Se2": {"Vzz_1e21_V_per_m2": 1.41, "asymmetry": 0.04}, "Se3": {"Vzz_1e21_V_per_m2": 1.39, "asymmetry": 0.36}}}, "structure": {"cell": {"a": 7.333, "b": 12.696, "c": 7.328, "beta": 109.5}, "sites": [["Ca", "4i", 0.2591, 0, 0.7443], ["Ca", "8j", 0.2427, 0.3277, 0.7452], ["Te", "2a", 0, 0, 0], ["Se", "2d", 0, 0.5, 0.5], ["Se", "4g", 0, 0.3334, 0], ["Se", "4h", 0, 0.1649, 0.5]], "relaxed_in": "r²SCAN+rVV10", "starting_structure": "a calculated one from the Alexandria database"}, "ground_state": {"method": "r²SCAN+rVV10", "program": "dft", "energy_above_hull_meV_per_atom": 16, "magnetic_order": "none"}, "run_times": {"this_property": ["r²SCAN+rVV10 single point with electric field gradients (12 atoms, 5×5×5 k-mesh): 9 s on 16 vCPUs (AMD EPYC)."]}}